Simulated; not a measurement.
{"formula": "TaVB", "space_group": "Pnma", "property": "Bader charges", "method": {"name": "r²SCAN, with Bader's analysis of the density", "program": "our DFT code", "known_error": "In our tests on over 100 crystals, our DFT code's and VASP's mean charges of an element differed by 0.01 e in the median, and by about 0.3 e at most, in perchlorates, where our DFT code's match a calculation with all the electrons."}, "notes": ["A Bader charge is not an oxidation state: in a salt it's usually smaller, and in an alloy it also counts how the atoms share the space.", "Our own script averages the atoms' charges, and gives any maximum of the density on a bond between two like atoms of a non-metal or metalloid to those atoms.", "Electrons between the atoms, as in an electride, count as an atom's unless the density has a maximum there.", "The values leave out spin–orbit coupling."], "structure": {"cell": {"a": 6.068, "b": 3.187, "c": 7.429}, "sites": [["Ta", "4c", 0.0389, 0.25, 0.1699], ["V", "4c", 0.1344, 0.25, 0.5559], ["B", "4c", 0.2589, 0.25, 0.8591]], "relaxed_in": "r²SCAN", "starting_structure": "a calculated one from the Alexandria database"}, "values": {"mean_charges_e": {"Ta": 1.0, "V": 0.68, "B": -1.68}, "mean_basin_volumes_Å3": {"Ta": 13.9, "V": 10.1, "B": 11.9}}, "ground_state": {"method": "r²SCAN", "program": "our DFT code", "energy_above_hull_meV_per_atom": 51, "magnetic_order": "none"}, "run_times": {"this_property": ["Our DFT code, r²SCAN single point with Bader charges (12 atoms, 600 k-points): 50 s on 4 vCPUs (AMD EPYC)."]}}